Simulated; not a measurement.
{"formula": "LaCoO3", "space_group": "R-3c", "property": "electric field gradients and quadrupole couplings", "method": {"name": "r²SCAN+U (U = 2.3 eV on Co)", "program": "dft", "known_error": "In our tests on 74 crystals, none a known magnet or with a U, 83 quadrupole couplings lay typically 10% from the measured ones, but small ones can be far off, and in four salts with nearly degenerate d orbitals Fe's Mössbauer splittings were mostly 1.6 to 3 times too large."}, "notes": ["The gradients are for atoms at rest. Vzz is the tensor's principal value of largest size. A coupling is the size of eQVzz/h, for the isotope's tabulated quadrupole moment Q (Stone, IAEA, INDC(NDS)-0833, 2021).", "The remaining notes are on the crystal's structure and ground state.", "In a compound of low-spin Fe, Co or Ni without moments, the gap in r²SCAN+U can be too wide as well as too narrow."], "caution": "The crystal's structure or ground state is in some doubt; see the notes after the results.", "values": {"sites": {"La": {"Vzz_1e21_V_per_m2": 4.78, "asymmetry": 0.0, "isotope": "139La", "quadrupole_coupling_size_MHz": 23.8, "highest_NQR_line_MHz": 5.1}, "Co": {"Vzz_1e21_V_per_m2": -2.68, "asymmetry": 0.0, "Vzz_axis": "along c", "isotope": "59Co", "quadrupole_coupling_size_MHz": 27.2, "highest_NQR_line_MHz": 5.83}, "O": {"Vzz_1e21_V_per_m2": 9.73, "asymmetry": 0.06, "isotope": "17O", "quadrupole_coupling_size_MHz": 6.02, "highest_NQR_line_MHz": 1.8}}}, "structure": {"cell": {"a": 5.436, "c": 13.083}, "sites": [["La", "6a", 0, 0, 0.25], ["Co", "6b", 0, 0, 0], ["O", "18e", 0.4491, 0, 0.25]], "relaxed_in": "r²SCAN+U (U = 2.3 eV on Co)", "starting_structure": "a calculated one from the Materials Project"}, "ground_state": {"method": "r²SCAN+U", "program": "dft", "energy_above_hull_meV_per_atom": 0, "magnetic_order": "none"}, "notes_on_the_results": {"notes": ["By Löwdin's projections, Co's d orbitals hold 7.17 electrons, and dxy + dx²−y² − (dxz + dyz)/2 − dz² is −0.11, with z along the axis of Vzz. These counts move charge from anions to cations, so they compare only between sites with like neighbours, and to about 0.03 electron. A positive imbalance makes Vzz more positive, but uneven p orbitals, which aren't counted, often outweigh it.", "The remaining notes are on the crystal's structure and ground state.", "It has no moments but a trace, of 0.08 μB. Its two spins still fill differently shaped orbitals. That is a mixture of low and high spin, which this method can give near a spin crossover, and which may not be real."]}, "run_times": {"this_property": ["r²SCAN+U single point with electric field gradients (10 atoms, 7×7×7 k-mesh, spin-polarised): 18 s on 4 vCPUs (AMD EPYC).", "r²SCAN+U single point (10 atoms, 7×7×7 k-mesh, spin-polarised): 23 s on 4 vCPUs (AMD EPYC).", "Together these used 2.7 vCPU-minutes."]}}